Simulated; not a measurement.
{"formula": "InI", "space_group": "Cmcm", "property": "an insulator's quasiparticle gap, as photoemission measures it", "method": {"name": "G₀W₀, starting from the crystal as relaxed in r²SCAN+rVV10", "program": "dft", "settings": {"start": "r²SCAN"}, "as_run": ["G₀W₀ from r²SCAN, by the DFT code, on the structure that r²SCAN+rVV10 relaxed in the DFT code, with the screening's full dependence on frequency and without spin–orbit coupling or phonons."], "by_quantity": ["band gap, least direct gap: G₀W₀ from r²SCAN"], "in_general": "One step of many-body perturbation theory corrects a starting functional's band edges for screened exchange and correlation. Excitons, phonons and spin–orbit coupling, which usually lower absorption edges, are left out. Started from r²SCAN it averaged 0.1 eV above 24 simple solids' measured gaps, and started from HSE06 0.3, scattering by 0.2. From r²SCAN, shallow filled d levels left gaps too narrow, by 1.4 eV in CuCl and 0.5 in ZnO, probably partly because our basis is incomplete. The DFT code calculates the quasiparticle levels. Our own scripts extrapolate them in plane waves and k-points, interpolate the corrections onto the crystal's denser bands, and for heavy atoms may estimate spin–orbit coupling from its effect in r²SCAN."}, "notes": ["G₀W₀ from r²SCAN, by the DFT code, on the structure that r²SCAN+rVV10 relaxed in the DFT code, with the screening's full dependence on frequency and without spin–orbit coupling or phonons."], "caution": "Some of these results are doubtful; see the notes after them.", "structure": {"cell": {"a": 4.831, "b": 12.653, "c": 4.711}, "sites": [["In", "4c", 0, 0.0995, 0.25], ["I", "4c", 0, 0.353, 0.25]], "relaxed_in": "r²SCAN+rVV10", "starting_structure": "a measured one from the Crystallography Open Database"}, "values": {"band_gap_by_G₀W₀_from_r²SCAN_in_eV": 1.92, "least_direct_gap_by_G₀W₀_from_r²SCAN_in_eV": 2.07, "excess_of_the_least_direct_gap_over_the_band_gap_by_G₀W₀_from_r²SCAN_in_eV": 0.16}, "notes_on_the_results": {"notes": ["Band gap by G₀W₀: 1.92 eV, indirect, from a point near k = (0.42, 1, 0) to a point near k = (0, 1, 0.32). The least direct gap is 2.07 eV, at a point near k = (0, 1, 0.31). Here k is in the reciprocal axes of the conventional cell.", "In r²SCAN without rVV10, G₀W₀'s two edge states lie 1.26 eV apart. With bare exact exchange in place of r²SCAN's exchange and correlation they would lie 5.1 eV apart, so screening takes back 3.2 eV. The quasiparticles' weights Z are 0.78 at the top and 0.79 at the bottom.", "Convergence: 162 k-points, with the screening and the empty bands cut off at 100 eV, give an unconverged 1.76 eV. Extrapolating the mesh, from 75 and 162 points, changes that by +0.01 eV. Extrapolating the basis, by runs with harder PAW files and cutoffs of up to 260 eV on a coarser mesh, and by a remainder that is fitted to higher cutoffs in small cells, changes it by +0.14 eV. An edge lies between the mesh's points, where the correction is interpolated. The numerical error is about ±0.07 eV, mostly from the basis.", "Spin–orbit coupling narrows r²SCAN's gap by 0.04 eV, and with its effect on each edge G₀W₀ would give about 1.87 eV."], "on_the_method": {"caveats": ["An edge lies between the mesh's points, where the correction is interpolated. The numerical error is about ±0.07 eV, mostly from the basis."], "uncertainty_of_the_calculation": {"band gap": "0.07 eV"}}}, "run_times": {"this_calculation": ["G₀W₀@r²SCAN quasiparticle energies with their ground state, 5 runs (4 atoms): from 16 s (2×2×2 k-mesh, 357 bands, 100 eV screening cutoff) to 6.4 min (2×2×2 k-mesh, 1,409 bands, 260 eV screening cutoff) on 4 vCPUs, summing to 13 min.", "G₀W₀@r²SCAN quasiparticle energies with their ground state (4 atoms, 162 k-points, 357 bands, 100 eV screening cutoff): 14 min on 16 vCPUs (Intel Xeon).", "r²SCAN+rVV10 single point with band energies, 2 runs (4 atoms, 75 k-points): 6 s (bands at 52 k-points) and 6 s (bands at 5 k-points) on 4 vCPUs.", "r²SCAN single point, 2 runs (4 atoms): 2 s (75 k-points) and 6 s (256 k-points) on 4 vCPUs.", "r²SCAN single point with band energies, 4 runs (4 atoms, 75 k-points): from 2 s (bands at 4 k-points) to 11 s (bands at 21 k-points) on 4 vCPUs, summing to 27 s.", "r²SCAN+SOC single point with band energies (4 atoms, 75 k-points, with a search for the band edges over many further k-points): 2.1 min on 4 vCPUs (Intel Xeon 6975P-C).", "Together these used 4.8 vCPU-hours."]}}